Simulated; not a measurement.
{"formula": "Sr2PdPt3Ge4", "space_group": "P-4m2", "property": "optical response and colour of a metal", "method": {"name": "r²SCAN", "program": "dft", "known_error": "In our tests on 21 metals, its reflectance near 633 nm missed the measured one by 4 percentage points in the median, but by 19 to 28 in copper, TiN and AuAl₂, and in an earlier test by 38 in VN."}, "notes": ["The spectrum is that of independent particles, without local fields or spin–orbit coupling. The free electrons' damping isn't calculated, but taken as 0.1 eV. The transitions between bands are smeared by 0.1 eV, and their lifetimes, which would smooth peaks and dips, are left out.", "A reflectance is a flat surface's at normal incidence, and the colour is that of its mirror reflection in daylight. They and ε are means over polarisations. The film is free-standing and has that mean ε, and the sunlight is AM1.5G. The sphere is far smaller than the wavelength, and a value for a range is a mean over photon energy.", "The lowest plasmon is taken as the first energy at which ε₁ rises through zero with an ε₂ under 2, or under 5 if that zero is sharp. The strongest peak of energy loss can lie far higher. Over 8 eV ε₁ often grazes zero, so the plasmon can be many eV wide, and another zero could have counted. Its energy hasn't been tested against measurement."], "values": {"unscreened_plasma_energy_of_free_electrons_eV": 4.62, "least_unscreened_plasma_energy_over_polarisations_eV": 2.83, "polarisation_of_plasmon_and_onset": "across c", "lowest_plasmon_eV": 13.22, "interband_onset_eV": null, "reflectance_percent": {"450 nm": 46, "550 nm": 62, "633 nm": 69, "650 nm": 70}, "permittivity_at_633_nm": {"ε1": -12, "ε2": 13}, "interband_ε2": {"0.5 eV": 52, "0.75 eV": 50, "1 eV": 48, "1.25 eV": 27, "1.5 eV": 23, "2 eV": 12, "3 eV": 5.9, "5 eV": 6.1}, "plasmonic_quality_−ε1/ε2_at_633_nm": 0.9, "colour_CIELAB": {"L*": 83, "a*": 0, "b*": 16, "C*": 16}, "sunlight_absorbed_by_an_opaque_piece_percent": 35, "daylight_through_a_10_nm_film_percent": 40, "width_of_hyperbolic_range_eV": 0.0, "absorption_of_a_small_sphere_in_water_um2_per_um3": {"400 to 700 nm": 31, "700 to 1350 nm": 4.5}, "mean_interband_ε2_from_800_to_2500_nm": 39}, "structure": {"cell": {"a": 4.429, "c": 10.031}, "sites": [["Sr", "2g", 0, 0.5, 0.2532], ["Pd", "1a", 0, 0, 0], ["Pt", "1b", 0.5, 0.5, 0], ["Pt", "2g", 0, 0.5, 0.6228], ["Ge", "1c", 0.5, 0.5, 0.5], ["Ge", "1d", 0, 0, 0.5], ["Ge", "2g", 0, 0.5, 0.8756]], "relaxed_in": "r²SCAN", "starting_structure": "a calculated one from the Alexandria database"}, "ground_state": {"method": "r²SCAN", "program": "dft", "energy_above_hull_meV_per_atom": 0, "magnetic_order": "none"}, "notes_on_the_results": {"notes": ["The free electrons' plasma energy is 4.62 eV (5.3 across c and 2.8 along c). The plasmon is given for light polarised across c, where the crystal conducts best. That polarisation's ε₁ first rises through zero at 3.48 eV, but with an ε₂ of 6.6 that is too damped to count as a plasmon. The lowest zero that is sharp, or has little loss, is the plasmon at 13.22 eV.", "Up to 8 eV, the mean ε₂ of the transitions between bands has a local peak of 7.1 at 5.9 eV. For light polarised across c, the ε₂ of the transitions between bands is already over 1 at 0.3 eV, the lowest energy that is looked at, so no onset is given. A clear window, in which it stays under 1 just above the plasmon, is looked for only where the plasmon lies under 5 eV.", "At 633 nm, depending on the polarisation, it reflects 68% across c and 71% along c, a contrast of 3 points.", "Between 0.5 and 5 eV, a small sphere of it in water absorbs with its most prominent peak at 2.96 eV, where its cross-section for each volume is 50 μm² per μm³ and ε is −2.6 + 4.0i for the polarisation that absorbs most. The sphere's plasmon needs ε₁ near −3.5 and a small ε₂.", "From 5.96 eV to 6.55 eV, ε₁ is negative for one polarisation and positive for another, and that is the widest of several such stretches. But to count as hyperbolic it has to be larger in size than ε₂ in both, and no such range is 0.05 eV wide. Within that stretch it comes nearest at 6.23 eV, where ε is 0.99 + 6.9i across c and −0.88 + 6.1i along c."]}, "run_times": {"this_property": ["r²SCAN single point with independent-particle optics (10 atoms, 294 k-points, 147-point k-mesh for the optics, 165 bands, k·p interpolation between the k-points): 2.5 min on 4 vCPUs (AMD EPYC)."]}}